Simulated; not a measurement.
{"material": "amorphous Sn₆₈Zn₁₄Hf₁₂Ge₆ oxide", "nominal_atomic_percent": {"Ge": 2.1, "Hf": 4.2, "O": 65.03, "Sn": 23.78, "Zn": 4.9}, "how_its_cells_were_made": "The learned potential PET-MAD-S 1.6 cooled 6 melts of about 100 atoms (starting temperature 3300 to 3800 K) at 73 to 83 K/ps, with its pressure corrected to DFT's, to 45% of their starting temperature, and then to 300 K in a few ps. VASP, in r²SCAN+rVV10 without spin, then relaxed each glass's atoms and volume at 0 K. Springs kept the hot anions from pairing. So fast a quench leaves more disorder than a real glass has, and the composition may really crystallise or unmix.", "cell": "Number 6 of 6. One cell's values scatter about the glass's.", "atoms_in_the_cell": {"Ge": 2, "Hf": 4, "O": 65, "Sn": 24, "Zn": 5}, "structure": {"method": "A learned potential's quench, last relaxed in r²SCAN+rVV10 by our DFT code.", "cubic_cell_side_angstrom": 10.813, "positions_angstrom": {"Ge": [[3.8, 2.26, 7.09], [10.28, 9.83, 2.67]], "Hf": [[1.49, 6.82, 10.27], [6.98, 2.03, 6.24], [2.18, 4.69, 5.05], [0.18, 9.73, 10.17]], "O": [[0.33, 10.41, 1.27], [5.42, 9.93, 7.67], [3.16, 0.64, 7.46], [4.98, 7.51, 6.93], [1.37, 6.34, 5.9], [2.5, 9.1, 6.42], [10.56, 2.7, 8.39], [5.0, 1.29, 5.67], [8.89, 2.81, 5.6], [8.88, 2.5, 10.76], [1.13, 3.02, 0.54], [7.76, 3.37, 7.62], [4.85, 0.9, 2.74], [2.89, 2.79, 5.62], [1.4, 4.77, 3.2], [5.2, 6.15, 2.09], [6.38, 3.17, 2.11], [7.55, 7.4, 10.13], [2.1, 8.85, 10.35], [7.09, 1.63, 4.1], [6.89, 0.62, 1.15], [10.49, 7.72, 9.59], [9.45, 6.03, 6.86], [5.38, 2.89, 7.49], [0.52, 0.92, 6.26], [0.71, 7.03, 1.41], [2.9, 0.0, 4.61], [3.76, 5.24, 6.37], [6.78, 4.78, 10.79], [6.4, 8.89, 2.23], [7.99, 8.43, 7.77], [2.36, 2.06, 2.53], [0.6, 8.79, 3.62], [7.84, 5.39, 2.57], [2.58, 6.8, 8.53], [1.26, 0.64, 9.92], [9.2, 8.38, 1.79], [8.2, 0.24, 5.67], [3.26, 7.17, 4.27], [7.81, 0.72, 8.09], [6.04, 6.5, 4.49], [2.85, 5.74, 0.65], [6.16, 2.19, 9.98], [10.52, 10.43, 8.37], [0.4, 3.96, 5.71], [3.62, 8.6, 1.98], [8.88, 10.13, 10.5], [4.64, 4.89, 9.18], [9.42, 2.92, 2.84], [4.76, 7.56, 10.15], [9.76, 4.92, 0.88], [3.77, 0.47, 0.29], [9.98, 6.13, 4.02], [6.36, 4.03, 5.29], [3.99, 3.95, 3.56], [9.15, 4.82, 9.1], [8.63, 10.54, 2.98], [10.3, 9.02, 6.0], [4.13, 3.52, 0.7], [0.04, 0.41, 3.79], [2.55, 2.93, 8.19], [6.81, 5.94, 8.0], [0.98, 5.08, 9.46], [6.1, 9.7, 10.21], [5.44, 9.49, 4.52]], "Sn": [[6.56, 10.72, 3.21], [9.71, 6.47, 2.15], [4.01, 9.32, 0.15], [9.67, 4.0, 7.09], [7.72, 0.93, 10.06], [10.52, 3.72, 10.17], [4.25, 10.19, 6.12], [2.97, 7.2, 6.63], [1.07, 10.13, 5.23], [8.88, 6.75, 8.68], [4.85, 5.61, 0.21], [3.64, 1.81, 4.02], [6.45, 4.0, 8.98], [5.18, 1.83, 0.93], [6.04, 8.27, 8.59], [8.14, 3.77, 1.39], [5.98, 4.72, 3.37], [2.46, 3.96, 1.73], [4.94, 7.83, 3.35], [7.58, 8.91, 0.61], [5.75, 5.69, 6.31], [9.15, 1.41, 4.16], [9.0, 10.09, 7.17], [1.2, 1.29, 8.06]], "Zn": [[1.78, 1.11, 0.92], [1.99, 7.62, 2.77], [2.77, 4.77, 8.61], [10.29, 4.21, 3.97], [10.42, 7.14, 5.58]]}}, "density": {"method": "The volume that VASP's r²SCAN+rVV10 gave after the learned potential's quench.", "known_error": "It was 4% from the measured density (root mean square) in 45 oxide glasses and dense films.", "g_per_cm3": 6.67}, "thermal_conductivity": {"method": "Calculated by the harmonic theory of Allen and Feldman, in r²SCAN+rVV10 without spin, by our plane-wave PAW DFT code. That relaxed the cell's atoms again at its volume, to 0.003 eV/Å, and found its force constants by perturbation theory, at 500 eV and Γ. They were interpolated to 4×4×4 wavevectors, with the long-ranged forces of the Born charges. A mode's diffusivity sums its couplings to the others by the heat flux, and we gave that sum's delta function a Gaussian's standard deviation of 1.1 meV, which is four spacings of the lower half of the modes. The modes have Bose–Einstein statistics, and the structure is frozen at every temperature. Anharmonicity, the long free paths of sound waves, any electrons' heat and a film's interfaces are left out.", "known_error": "It usually reads low, and it failed its check on films. For about 55 bulk oxide glasses at room temperature, it gave a median 0.8 of the measured value, and 0.65 to 1.1 for eight in ten. About a quarter of those were measured as diffusivities, which we multiplied by our own heat capacities. For 19 oxide and nitride films the median was 0.8 too, but that range was 0.5 to 1.6, and it predicted the changes between one laboratory's films no better than assuming none. In–Zn and In–Ga–Zn oxides read 0.45 to 0.75, and no oxide of Hf or Zr could be checked. Other temperatures are nearly unchecked, and the cold values can be much lower still, as Si₃N₄'s was at 100 K.", "at_300_k_w_per_m_k": 0.817, "along_x_y_and_z_at_300_k_w_per_m_k": [0.776, 0.832, 0.844], "by_temperature_w_per_m_k": {"100 K": 0.435, "150 K": 0.584, "200 K": 0.689, "250 K": 0.764, "300 K": 0.817, "400 K": 0.884, "500 K": 0.92, "600 K": 0.942}}, "dielectric_response": {"method": "Perturbation theory in r²SCAN+rVV10 by our DFT code, on a shifted 2×2×2 mesh, with the ions' part from the harmonic modes at Γ. One soft mode can dominate that part in a cell.", "known_error": "These weren't themselves checked against measurements. In 356 oxide cells both constants were a median 2% above those of a method in VASP, whose static constant erred by about 25% against measured oxides. That one was 1.6 to 1.8 times too high for five of nine films with much La or Zr, and only 0.4 to 0.6 of the four highest measured constants, those of Nb₂O₅, SrTa₂O₆, LaLuO₃ and a bismuth borate.", "electronic_dielectric_constant": 4.19, "static_dielectric_constant": 14.7, "mean_born_charges_e": {"Ge": 3.71, "Hf": 4.95, "O": -2.12, "Sn": 4.13, "Zn": 2.24}}, "run_times": ["r²SCAN+rVV10 relaxation, perturbation theory with a field and Allen–Feldman sums in our DFT code (100 atoms): 684 s on 16 vCPUs (AMD EPYC)."]}